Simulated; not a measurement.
{"property": "binding energies and charge levels of a defect pair", "host": "wurtzite AlN", "formula": "AlN", "space_group": "P6_3mc", "defect": "Mg on a site of Al next to Sc on a site of Al", "symbol": "Mg_Al–Sc_Al", "method": "The defects' values and the gaps are calculated by DFT, and not measured. The main ones are the hybrid HSE06's, with PBE0's and r²SCAN's beside them where those were obtained. The program is the DFT code, a plane-wave PAW code, at 420 eV, with one mean-value k-point in each supercell. In every functional the cell is held at r²SCAN's lattice, and the host's sites and the distances between them are r²SCAN's. At each charge r²SCAN relaxed many starts in the small cell (sites, bonds made or broken, spins and random moves), and the best of those in the main cell. HSE06 then relaxed the best few at the charges that might be stable, with further starts where a carrier might settle on one atom. PBE0, whose gap is wider, relaxed HSE06's lowest states again. Charged cells have Kumagai and Oba's correction (Phys. Rev. B 89, 195205), by our own code, with the static permittivity. Band edges are the perfect crystal's in the same functional, a hybrid's from a coarse mesh plus r²SCAN's change to a fine one, and they aren't shifted to the measured gap. As a check of the size, r²SCAN's lowest structures were relaxed again in the large cell. There is no spin–orbit coupling, dispersion term or vibrational energy. Each run's spin is collinear and fixed. Open shells with no net spin were tried only on dangling bonds in a covalent crystal, or where some moments had turned over by themselves. Holes on separate anions were mostly tried only with parallel spins, so their net spin is undecided.", "known_error": "Against 60 measured levels of pairs, most of them in Si and none a deep one in an oxide, this method's HSE06 missed by 0.09 eV on average and by at most 0.42, so close levels or spins may be in the wrong order, and 14 of the 60 came out metastable or at or beyond a band's edge. Against 18 measured binding energies HSE06 missed by 0.21 eV on average and by at most 0.74, nearly always binding too strongly. Other functionals' values weren't checked against measurements. Levels in wide-gap oxides and nitrides are probably less sure, since they move with the share of exact exchange. The large cell moved about 95% of r²SCAN's levels and bindings by 0.09 eV or less, though it tends to move a layered host's further. Searching 61 defects again, with three times the random moves, found a lower state in HSE06 for 5 of them, by 0.2 to 0.5 eV, and at 7 of 183 stable charges.", "definitions": "The two parts are nearest neighbours of their kinds of site, and an interstitial lies beside its partner or on an atom beside it. A binding energy is the separate parts' energy less the pair's, so it's positive where they attract. At a fixed charge the parts share it in the cheapest way that their counted states allow, which may leave a hole (h⁺) or an electron (e⁻) to the crystal. At a given Fermi level each has its own stable charge, and electrons come and go at that level. A neutral defect is the lowest of its neutral state and its charged ones with their carriers given to the crystal, at the band's edge or self-trapped. Each charge has the lowest sites, shape and spin that were found for it, so a level may join states on unlike sites. Levels are thermodynamic. Stable charges, structures and unlabelled values are HSE06's. A level at or just beyond an edge is of a localised state, and may lie inside the real gap, above all where HSE06's is too narrow. Another functional's values are for the same charges, from its own valence band, and may lie outside its own gap. They're left out where no such state was obtained in it, or its lowest isn't counted. A state isn't counted if a carrier has over 30% of its weight spread on the far half of the atoms, so shallow, hydrogen-like levels are missing, and such a donor or acceptor shows as charged across the gap. Nor is one in which the host breaks down at an extreme charge, by joining its anions with more holes than the parts bring or by further atoms leaving their sites, though most that have a milder charge's shape do count, as do most pairs with v_O at +2. Such states weren't searched in full. A state's energy is its cell's less the perfect cell's, with its electrons exchanged at the valence band's top and no reservoir for its atoms. Its nearest atoms are in Å from its middle. An atom's moment is the spin in its share of the cell, which can be a neighbour's dangling bond's. A small v is a vacancy.", "notes_with_values_in_HSE06_unless_they_name_another_method": [], "band_gap_eV": {"HSE06": 5.6, "PBE0": 6.32, "r2SCAN": 4.88}, "binding_energies": {"at_fixed_charge": [{"reaction": "Mg_Al(0) + Sc_Al(0) → Mg_Al–Sc_Al(0)", "binding_eV": {"HSE06": 0.03, "PBE0": 0.03, "r2SCAN": 0.05, "r2SCAN_in_the_large_cell": 0.05}}, {"reaction": "Mg_Al(-1) + Sc_Al(0) → Mg_Al–Sc_Al(-1)", "binding_eV": {"HSE06": 0.01, "PBE0": 0.01, "r2SCAN": 0.01, "r2SCAN_in_the_large_cell": 0.02}}], "by_fermi_level_in_HSE06": [{"fermi_level": "the valence band's top", "reaction": "Mg_Al(0) + Sc_Al(0) → Mg_Al–Sc_Al(0)", "binding_eV": {"HSE06": 0.03}}, {"fermi_level": "mid-gap", "reaction": "Mg_Al(-1) + Sc_Al(0) → Mg_Al–Sc_Al(-1)", "binding_eV": {"HSE06": 0.01}}, {"fermi_level": "the conduction band's bottom", "reaction": "Mg_Al(-1) + Sc_Al(0) → Mg_Al–Sc_Al(-1)", "binding_eV": {"HSE06": 0.01}}], "between_neutral_defects_in_HSE06": {"binding_eV": {"HSE06": 0.03}, "with_their_carriers_in_the_crystal": []}, "further_apart_in_r2SCAN": {"charge": -1, "about": "Some pairings beyond nearest neighbours, on the nearest pair's kinds of site, each relaxed once at its spin, with no search. A negative energy means that it's bound more strongly.", "pairings": [{"sites_apart_Å": 4.37, "energy_above_the_nearest_pair_eV": {"r2SCAN": -0.02}}, {"sites_apart_Å": 4.37, "energy_above_the_nearest_pair_eV": {"r2SCAN": -0.01}}, {"sites_apart_Å": 4.37, "energy_above_the_nearest_pair_eV": {"r2SCAN": 0.0}}]}}, "stable_charges_in_HSE06": [0, -1], "charge_transition_levels": [{"transition": "(0/-1)", "above_valence_band_eV": {"HSE06": 0.7, "PBE0": 1.06, "r2SCAN": 0.33, "r2SCAN_in_the_large_cell": 0.33}, "below_conduction_band_in_HSE06_eV": 4.9}], "parts_alone": {"Mg_Al": {"stable_charges_in_HSE06": [0, -1], "charge_transition_levels": [{"transition": "(0/-1)", "above_valence_band_eV": {"HSE06": 0.68, "PBE0": 1.04, "r2SCAN": 0.29, "r2SCAN_in_the_large_cell": 0.3}, "below_conduction_band_in_HSE06_eV": 4.92}]}, "Sc_Al": {"stable_charges_in_HSE06": [0], "charge_transition_levels": [], "levels_at_or_just_beyond_an_edge_in_HSE06": [{"transition": "(0/-1)", "above_valence_band_eV": {"HSE06": 5.73, "PBE0": 6.12, "r2SCAN": 5.12, "r2SCAN_in_the_large_cell": 5.1}, "below_conduction_band_in_HSE06_eV": -0.14, "below_conduction_band_in_PBE0_eV": 0.21}]}}, "states": [{"method": "HSE06", "charge": 1, "stable_for_fermi_levels_eV": null, "net_spin_μB": 2, "structure": "One Mg lies on a 4-fold site of Al, with 4 N at 1.97 to 2.15 Å. One Sc lies on a 4-fold site of Al, with 4 N at 2.03 to 2.07 Å. Those two atoms are 3.10 Å apart. Its largest moments, in μB, are 0.64 on N, 0.60 on N and 0.17 on N.", "energy_eV": {"HSE06": -2980.29}, "of_which_Kumagai_Oba_correction_eV": 0.268}, {"method": "HSE06", "charge": 0, "stable_for_fermi_levels_eV": [0.0, 0.7], "net_spin_μB": 1, "structure": "One Sc lies on a 4-fold site of Al, with 4 N at 2.04 to 2.05 Å. One Mg lies on a 4-fold site of Al, with 4 N at 1.99 to 2.21 Å. Those two atoms are 3.06 Å apart. Its largest moments, in μB, are 0.65 on N.", "energy_eV": {"HSE06": -2980.299}, "of_which_Kumagai_Oba_correction_eV": 0, "nearest_atoms": ["Sc 0.80 0.46 -1.22", "Mg -0.80 -0.46 1.22", "N -2.44 0.53 0.70", "N 0.89 0.51 0.83", "N -0.77 -2.38 0.70", "N 2.48 -0.52 -1.81", "N 0.79 2.42 -1.81", "N -0.90 -0.52 -1.77", "N -0.76 -0.44 3.43"], "next_state_found": {"method": "HSE06", "higher_by_eV": {"HSE06": 0.02}, "net_spin_μB": 1, "structure": "One Mg lies on a 4-fold site of Al, with 4 N at 1.98 to 2.18 Å. One Sc lies on a 4-fold site of Al, with 4 N at 2.02 to 2.08 Å. Those two atoms are 3.12 Å apart. Its largest moments, in μB, are 0.67 on N."}}, {"method": "HSE06", "charge": -1, "stable_for_fermi_levels_eV": [0.7, 5.6], "net_spin_μB": 0, "structure": "One Mg lies on a 4-fold site of Al, with 4 N at 2.01 to 2.04 Å. One Sc lies on a 4-fold site of Al, with 4 N at 1.99 to 2.09 Å. Those two atoms are 3.07 Å apart.", "energy_eV": {"HSE06": -2979.599}, "of_which_Kumagai_Oba_correction_eV": 0.116, "nearest_atoms": ["Mg 0.80 0.46 -1.23", "Sc -0.80 -0.46 1.23", "N 0.89 0.51 0.81", "N 2.44 -0.53 -1.82", "N 0.76 2.39 -1.82", "N -0.91 -0.53 -1.75", "N -2.49 0.53 0.67", "N -0.79 -2.43 0.66", "N -0.80 -0.46 3.31"], "next_state_found": {"method": "HSE06", "higher_by_eV": {"HSE06": 0.04}, "net_spin_μB": 0, "structure": "One Sc lies on a 4-fold site of Al, with 4 N at 1.98 to 2.08 Å. One Mg lies on a 4-fold site of Al, with 4 N at 2.00 to 2.05 Å. Those two atoms are 3.15 Å apart."}}, {"method": "HSE06", "charge": -2, "stable_for_fermi_levels_eV": null, "net_spin_μB": 1, "structure": "One Sc lies on a 4-fold site of Al, with 4 N at 2.06 to 2.14 Å. One Mg lies on a 4-fold site of Al, with 4 N at 2.02 to 2.04 Å. Those two atoms are 3.11 Å apart. Its largest moments, in μB, are 0.33 on Sc.", "energy_eV": {"HSE06": -2973.444}, "of_which_Kumagai_Oba_correction_eV": 0.609}], "search": {"charges_tried": [-3, -2, -1, 0, 1, 2, 3, 4, 5], "r2SCAN_relaxations_in_the_small_cell": 374, "r2SCAN_relaxations_in_the_main_cell": 36, "HSE06_relaxations": 17}, "host_crystal": {"lattice": "relaxed in r²SCAN", "primitive_cell_Å": ["3.1066 0.0000 0.0000", "-1.5533 2.6904 0.0000", "0.0000 0.0000 4.9785"], "atoms_Å": ["Al 0.0000 1.7936 0.0010", "Al 1.5533 0.8968 2.4902", "N 0.0000 1.7936 1.9008", "N 1.5533 0.8968 4.3900"], "static_permittivity_in_r2SCAN_xx_yy_zz": [7.7, 7.7, 9.1], "supercells": {"small": {"atoms": 72, "nearest_image_Å": 9.6}, "main": {"atoms": 160, "nearest_image_Å": 12.4, "matrix": [[-4, 0, 0], [1, -2, 2], [2, 5, 0]], "k_point": [0.188, 0.145, 0.25]}, "large": {"atoms": 320, "nearest_image_Å": 15.9}}}, "run_times": ["search of many r²SCAN relaxations, four at a time, in the small cell, 12 runs (72 atoms): 353 to 889 s each on 16 vCPUs (AMD EPYC, Intel Xeon).", "r²SCAN relaxation, in the main cell, 40 runs: 26 to 172 s each on 8 vCPUs (AMD EPYC, Intel Xeon).", "HSE06 band edges, in the primitive cell (4 atoms): 8 s on 32 vCPUs (AMD EPYC).", "r²SCAN band edges, in the primitive cell, 2 runs (4 atoms): 6 to 10 s each on 32 vCPUs (AMD EPYC).", "HSE06 relaxation, in the main cell, 18 runs: 5 to 12 s each on one H100.", "r²SCAN relaxation, in the large cell: 29 s on 32 vCPUs (AMD EPYC).", "r²SCAN relaxation, in the large cell, 3 runs: 5 to 8 s each on one H100.", "PBE0 relaxation, in the main cell, 4 runs: 4 to 11 s each on one H100.", "PBE0 band edges, in the primitive cell (4 atoms): 9 s on 32 vCPUs (AMD EPYC)."]}